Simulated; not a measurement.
{"formula": "ScAl7N8", "space_group": "Cm", "property": "point defect", "of": {"defect": "Mg on Al's site", "site": ["Al", "2a", 0.5068, 0, 0.0055]}, "method": {"name": "HSE06 supercell at one k-point, with the atoms relaxed from where r²SCAN left them after a search in PBEsol, and corrected for its size, with r²SCAN's changes of energy in a larger supercell of 128 atoms", "program": "VASP 6.6.1, with our DFT code for the band gap and the permittivities, and pydefect 0.10.1 for the correction", "known_error": "Only two deep acceptors' levels were checked, which were 0.06 and 0.13 eV deeper than measured; it binds localised holes less deeply than our study in r²SCAN, by up to 2 eV in the widest gaps; those tests had no larger supercell and no relaxation in the hybrid."}, "notes": ["Only the nearest neighbours are listed, so longer bonds may be left out. An element's sites are numbered in the order in which the structure lists them.", "The remaining notes are on the crystal's structure and ground state.", "The gap in r²SCAN is typically 20 to 30% too narrow, by our tests."], "caution": "Some of these results are doubtful; see the notes after them.", "structure": {"cell": {"a": 10.037, "b": 6.321, "c": 7.426, "beta": 132.42}, "sites": [["Sc", "2a", 0, 0, 0], ["Al", "2a", 0.0914, 0, 0.6677], ["Al", "2a", 0.5068, 0, 0.0055], ["Al", "2a", 0.5827, 0, 0.6645], ["Al", "4b", 0.2544, 0.253, 0.5017], ["Al", "4b", 0.3413, 0.2476, 0.1728], ["N", "2a", 0.2063, 0, 1.0004], ["N", "2a", 0.2828, 0, 0.6683], ["N", "2a", 0.7004, 0, 0.0034], ["N", "2a", 0.762, 0, 0.6476], ["N", "4b", 0.0329, 0.2643, 0.1804], ["N", "4b", 0.4455, 0.2523, 0.5033]], "relaxed_in": "r²SCAN", "starting_structure": "an ordered model of a disordered alloy, made by putting other elements into a structure from the Materials Project or the Crystallography Open Database and relaxing it with the learned potential PET-OMat"}, "values": {"host_band_gap_eV": 5.38, "stable_charges": [0, -1], "further_charges_may_be_stable": true, "transition_levels": [{"charges": "0/-1", "above_valence_band_eV": 0.82, "below_conduction_band_eV": 4.55}], "capture_of_a_carrier": {"charge_before": 0, "captures": "electron", "zero_phonon_line_eV": 4.55, "relaxation_energy_eV": 0.73, "mean_phonon_energy_meV": 73, "huang_rhys_factor": 10.1, "classical_barrier_to_nonradiative_capture_eV": 4.99, "emission_peak_if_radiative_eV": 3.82, "emission_width_at_300_K_eV": 0.58}}, "ground_state": {"method": "r²SCAN", "program": "our DFT code", "energy_above_hull_meV_per_atom": 84, "magnetic_order": "none"}, "notes_on_the_results": {"notes": ["Charges from +1 to −1 were calculated, in a supercell of 64 atoms whose images lie 9.8 Å apart. There, at one mean-value k-point, away from Γ, VASP relaxed 39 defect structures with PBEsol, and then, with r²SCAN, the best at each charge that the defect held. A relaxation stops, often at its first step in the second functional, once it is predicted to gain under 4 meV more in the first or 8 meV in the second, and that gain is counted. One that runs out of steps may have up to 50 meV left. The size correction (after Kumagai and Oba) uses a static permittivity of 8.4 to 10.0 by axis. Each of three sites of Al had its own search through the charges. The numbers here are for the site Al2, on which the defect costs least in r²SCAN, to within 0.05 eV, at a charge of 0. Of the five sites that Al has, only three were calculated.", "VASP then relaxed the perfect cell and four of the defect's structures in HSE06, on the same lattice. The perfect cell's atoms moved by up to 0.01 Å, which gained 0.00 eV, and the defect's structures were given the same moves beforehand. The valence-band top is the perfect cell's highest level, moved by r²SCAN's step from its k-point to the true top. The gap of 5.38 eV is HSE06's by our DFT code on r²SCAN's structure, plus the 0.03 eV by which relaxing widened it at the cell's k-point.", "With r²SCAN, VASP also relaxed the states that are stable or nearly so in a larger supercell, of 128 atoms whose images lie 11.9 Å apart, and corrected them likewise. That changed their energies by +0.04 eV at +1, 0.00 eV at 0 and +0.01 eV at −1. HSE06 wasn't run in that cell, and its energies at those charges are given the same changes.", "As the Fermi level rises through the gap, the defect's charge goes from 0 to −1. (0/−1) lies 0.82 eV above the valence-band top and 4.55 eV below the conduction-band bottom. No positive state was found to be stable in the gap (but no starting structure put a second hole into the first one's distortion).", "Counting from the valence-band top, the study from r²SCAN's energies, in HSE06's gap of 5.35 eV on r²SCAN's structure, has (0/−1) at 1.11 eV. That study's energy at a charge of 0 isn't plain r²SCAN's, whose self-interaction tends to spread a carrier. The trapped hole's energy is taken from its orbital, as calculated in the same structure without that carrier.", "At a charge of −1, it has 4 N at 2.02 to 2.14 Å, where Al had 4 N at 1.87 to 1.96 Å. At a charge of 0, with one unpaired electron and 57% of the atoms' spin on one N, it has 4 N at 2.01 to 2.09 Å, where Al had 4 N at 1.87 to 1.96 Å.", "At a charge of +1 it can rearrange, but the best such structure that was found misses being stable by 0.15 eV where it comes nearest: it has 4 N at 2.00 Å, where Al had 4 N at 1.87 to 1.96 Å, and lies 0.5 Å off the site.", "The defect's own relaxation in HSE06 gained 0.00 eV at +1, 0.01 eV at 0 and 0.00 eV at −1. With self-interaction taken out, the study in r²SCAN traps a hole 1.11 eV from the valence-band top, at a charge of 0. Methods can differ by half an eV or more on such a carrier, even on one structure.", "At a charge of 0 the defect can capture an electron from the conduction-band bottom, which frees 4.55 eV. The atoms then move, by 1.4 amu^½ Å in mass-weighted distance, and give 0.73 eV to phonons, so the emission peaks at 3.82 eV. Of that relaxation, 0.21 eV is the correction for the cell's size, mostly for the ions' polarisation beyond it. The motion and its forces are only those within the cell. By the forces that set off that motion, the phonons' mean energy is 73 meV, and so the Huang–Rhys factor is 10. That makes the band 0.54 eV wide at half its height in the cold, and 0.58 eV at 300 K. The two states' parabolas cross 5.0 eV up, which is the classical barrier to capture without light. Any error in HSE06's gap passes into these energies. Stiff modes rule the phonons' mean energy, so the Huang–Rhys factor is a lower bound. In our one test, HSE06 put the emission of C in GaN 0.6 eV too low.", "The levels on the other sites are only for information, and are from r²SCAN's energies in the first supercell, counted from HSE06's valence-band top. On Al1 it costs 0.04 eV more in mid-gap, and has (0/−1) at 1.13 eV. On Al4 it costs 0.26 eV more in mid-gap, and has (0/−1) at 1.12 eV.", "HSE06 often makes so wide a gap too narrow, by a few tenths of an eV or, in the widest, by over 2 eV, so levels may lie further from one edge or both than is given, and one just inside the true gap may be missed."]}, "run_times": {"this_property": ["Our DFT code, r²SCAN single point (16 atoms, 63 k-points): 8 s on 4 vCPUs (AMD EPYC).", "Our DFT code, HSE06 single point with band energies (16 atoms, 32 k-points, bands at 3 k-points): 47 s on 16 vCPUs (AMD EPYC).", "Our DFT code, r²SCAN single point with band energies (16 atoms, 108 k-points, bands at 4 k-points): 12 s on 4 vCPUs (AMD EPYC).", "Our DFT code, r²SCAN DFPT Γ-point phonons, permittivity and Born charges with their ground state (16 atoms, 63 k-points, 63-point k-mesh for the density and further k-points of its own for the field's response): 95 s on 16 vCPUs (Intel Xeon).", "pydefect, finite-size charge corrections, 60 runs: 2 to 4 s each on 4 vCPUs, summing to 2.3 min.", "Its runs, timed or not, include those on the perfect crystal, and the semilocal search for the defect's structures."]}}